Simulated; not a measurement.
{"formula": "MoN", "space_group": "P6_3/mmc", "property": "core-level shift in X-ray photoemission", "of": {"line": "Mo 3d", "reference": "molybdenum, in space group 229"}, "method": {"name": "r²SCAN without spin–orbit coupling, with a core electron lifted to the Fermi level on one atom in a supercell of 72 atoms, and the valence electrons relaxed (ΔSCF). Our own script subtracts the reference crystal's result", "program": "VASP 6.6.1", "known_error": "In our tests on 43 lines of metals it missed the measured shifts by 0.3 eV on average, and Pd's and Pt's in intermetallics were about 0.6 too high."}, "notes": ["A positive shift is a higher binding energy than the reference's. The initial-state part is from the level's depth in the ground state, and the screening part is positive where the hole is screened less well than in the reference. Satellites, vibrations and surfaces are left out.", "The level's depth is from the crystal's own cell, and the screening part from two runs of the supercell with the same settings, with the hole and without. There the hole's atom is a species of its own, and the others may have softer PAW files.", "The reference was calculated at its measured structure.", "The remaining notes are on the crystal's structure and ground state.", "A measured crystal that otherwise matches it is reported with a distortion to a lower symmetry, which the calculated one lacks."], "caution": "The crystal's structure or ground state is in some doubt; see the notes after the results.", "structure": {"cell": {"a": 2.847, "c": 5.673}, "sites": [["Mo", "2a", 0, 0, 0], ["N", "2c", "1/3", "2/3", 0.25]], "relaxed_in": "r²SCAN", "starting_structure": "a calculated one from the Materials Project"}, "values": {"binding_energy_from_the_fermi_level_eV": 228.53, "binding_energy_shift_eV": 0.63, "initial_state_part_eV": 0.84, "screening_part_eV": -0.21, "counted_from": "the Fermi level", "reference_counted_from": "the Fermi level"}, "ground_state": {"method": "r²SCAN", "program": "our DFT code", "energy_above_hull_meV_per_atom": 60, "magnetic_order": "none"}, "notes_on_the_results": {"notes": ["The remaining notes are on the crystal's structure and ground state.", "Another structure of this formula, a measured one (COD 1532798) in space group P6_3mc, lies 27 meV per atom below the crystal."]}, "run_times": {"this_property": ["VASP, r²SCAN ground state with its core levels, 2 runs: 26 s (1 atom, 24×24×24 k-mesh) and 37 s (4 atoms, 6,348 k-points) on 16 vCPUs (AMD EPYC).", "VASP, r²SCAN ΔSCF core-level binding energy from a ground state and a core-hole run, 2 runs: 4.3 min (27 atoms, 4×4×4 k-mesh) and 10 min (72 atoms, 48 k-points) on 16 vCPUs (AMD EPYC).", "Together these used 4.2 vCPU-hours.", "Its runs, timed or not, include those on its reference."]}}